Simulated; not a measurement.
{"formula": "BaSrAg2S2F2", "space_group": "P4mm", "property": "refractive index and optical absorption", "method": {"name": "r²SCAN by independent particles, moved to HSE06's gap, without excitons, local fields, phonons or spin–orbit coupling", "program": "dft", "known_error": "In our tests on 54 crystals with direct gaps over 1.2 eV, it missed the refractive index measured below the gap by 3% on average, while Abbe numbers were about a quarter too high, and absorption near the edge was often only half the measured."}, "notes": ["The onsets share the error of HSE06's gap. In our tests on 80 compounds of Cu or Ag, HSE06 missed the measured gap by 0.35 eV on average, and was usually too narrow.", "The remaining notes are on the crystal's structure and ground state.", "r²SCAN puts Cu's and Ag's filled d levels too high, so such a compound's gap is typically 0.6 to 1.1 eV too narrow, and can close."], "values": {"refractive_index_at_long_wavelengths": 2.2, "electronic_permittivity": 4.82, "refractive_index_at_589_nm": 2.33, "refractive_index_at_589_nm_by_polarisation": {"across c": 2.35, "along c": 2.29}, "birefringence_at_long_wavelengths": 0.022, "birefringence_at_589_nm": 0.058, "abbe_number": null, "onset_of_direct_absorption_at_1_per_μm_eV": 2.42, "onset_above_band_gap_eV": 0.03, "onset_of_direct_absorption_at_10_per_μm_eV": 3.86, "direct_absorption_at_589_nm_per_μm": 0, "efficiency_of_an_ideal_solar_cell_0.5_μm_thick_by_direct_absorption_percent": 13.5}, "structure": {"cell": {"a": 4.155, "c": 9.253}, "sites": [["Ag", "2c", 0.5, 0, 0], ["Ba", "1a", 0, 0, 0.3447], ["Sr", "1b", 0.5, 0.5, 0.666], ["S", "1a", 0, 0, 0.8176], ["S", "1b", 0.5, 0.5, 0.1862], ["F", "2c", 0.5, 0, 0.5192]], "relaxed_in": "r²SCAN", "starting_structure": "a calculated one from the Open Quantum Materials Database"}, "ground_state": {"method": "r²SCAN", "program": "dft", "energy_above_hull_meV_per_atom": 6, "magnetic_order": "none"}, "notes_on_the_results": {"notes": ["Every transition is moved up by 0.62 eV, which makes the least direct gap 2.39 eV, as in HSE06. That is also its band gap.", "The transition across r²SCAN's least direct gap, at Γ, is allowed: its Kane energy 2|p|²/m is 1.64 eV, as a mean over polarisations (2.5 across c and 0.00 along c). That is summed over the 2 transitions within about 0.03 eV of the lowest.", "Some polarisation reaches 1 per μm at 2.40 eV, and at 3.25 eV all of them do, a spread of 0.85 eV. By axis, it is first reached at 2.40 eV across c and 3.25 eV along c.", "Up to 9 eV, the mean ε₂, smoothed, has peaks of 6.6 at 5.9 eV, 6.3 at 6.8 eV and 6.8 at 7.8 eV.", "The mean index rises by 0.1412 from 656 to 486 nm, for an Abbe number of 9.4, which doesn't count, since the crystal absorbs at or near those wavelengths.", "Sunlight (AM1.5G) offers 7.7 mA/cm² above the band gap of 2.39 eV, of which a film 500 nm thick on a mirror, with no reflection at its front, absorbs 7.0. With only the radiative loss of a perfect absorber with that gap, a film's efficiency would be 13.5%."]}, "run_times": {"this_property": ["HSE06 single point (8 atoms, 64 k-points): 20 s on 16 vCPUs (AMD EPYC).", "r²SCAN single point with independent-particle optics, 2 runs (8 atoms, 100 k-points): 10 s (1 k-point for the optics, 24 empty bands) and 2.0 min (42 empty bands) on 4 vCPUs (AMD EPYC).", "Together these used 14 vCPU-minutes."]}}